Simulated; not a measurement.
{"fragment": "AlH2I", "formula": "AlH2I", "face": "θ-CuAl₂(001)", "about": "Part of a network of reactions for the thermal atomic layer deposition of CuAl2 on itself. The slab was cut from the crystal at rev-vdW-DF2's lattice (a = 6.044, c = 4.870 Å), and is 7.1 Å thick, with its lowest 55% of atoms held and Al outermost. In rev-vdW-DF2 it had the lowest surface energy of 29 endings of 9 low-index faces that aren't polar, each in its smallest cell, at chemical potentials midway between those of the film's equilibria with its two neighbouring solids. In rev-vdW-DF2's tests of this slab with Cl, CO and an adatom, a finer k-mesh than the energies' moved an energy of adsorption by up to 0.07 eV (5.8%), a wider cell (where the site was the same) by 0.02 eV (1.8%), and more held layers by 0.10 eV (8.0%), where the percentages are of those energies' mean size. The film is taken to be this form of the crystal, though it may grow in another, or be amorphous.", "method": "Plane-wave PAW DFT. rev-vdW-DF2 made the structures and vibrations, from starts that learned potentials proposed, and r²SCAN+rVV10, optB88-vdW and RPBE are single points on those structures. optB88-vdW is close kin to rev-vdW-DF2, so their agreement shows little, and RPBE has no dispersion, so it binds large fragments too weakly. A star marks what is adsorbed. Each fragment is alone in its cell on a clean face, where a film that grows is crowded and rough. Energies are electronic, with no zero-point energy unless they say so. The slab is Al64Cu24, with its lowest 48 atoms held, in a cell of 1.46 nm² by 25 Å, with a dipole correction. Its k-mesh is 3×3 for structures and 3×3 for energies, which are extrapolated from a Gaussian smearing of 0.2 eV. Each energy had a search for lower electronic states. rev-vdW-DF2's also tested for a magnet, and the other methods have spin only where it found one. Free molecules and solids were relaxed in rev-vdW-DF2 too, in cells and meshes of their own, and each method has one cutoff for them and the slab. Atoms count as bonded within 1.22 times the sum of their covalent radii plus 0.1 Å, and hollows of different stacking aren't told apart. Wavenumbers are with the slab held still, so by the reduced mass the stretch of a bond to one of its atoms is too low, by up to about half where that atom is much the lighter.", "search": "The learned potential PET-MAD relaxed 40 starts, which were made by docking it at random sites. It then tried 16 changes to the lowest. Another learned potential relaxed 96 more starts. DFT relaxed 5 of the proposed structures.", "known_errors": ["Against 9 binding energies of H, O and small molecules on Ru, Rh and Ir, derived from measurements, the mean absolute error was 0.33 eV (29% of the mean size) in rev-vdW-DF2, 0.49 (43%) in r²SCAN+rVV10, 0.33 (29%) in optB88-vdW and 0.29 (25%) in RPBE. In rev-vdW-DF2, all of them were too strong. RPBE's error is mostly that of NH₃ and two alkanes, which it binds too weakly or not at all. In rev-vdW-DF2, 7 differences between them of over 0.2 eV (0.61 on average) were 25% off, and 100% had the right sign. So rev-vdW-DF2 missed our pass mark (0.2 eV and 25%, with differences under 50% off and 85% right in sign). Trends between faces are barely tested. No measured case had a halogen, a precursor or a large ligand, or was on Mo or a compound.", "In all 26 whole reactions that were checked against tabulated enthalpies (of metal halides, carbonyls and RuO₄), all four methods put the way from the gaseous precursor to the film too far uphill, by a mean 1.6 to 1.9 eV a molecule (47% to 57% of the mean size). Their spread doesn't show this error, and how it's shared among the steps is unknown.", "A random 75 early fragments were searched again, about three times as hard and from another seed. In rev-vdW-DF2 that found a state over 0.1 eV lower (3% of a mean formation energy) in 6 of them, by at most 0.8 eV. The larger ones among them had had about 50 to 65 starts on PET-MAD, where later ones have 112."], "first_starts_that_became_something_else_on_PET-MAD": {"AlH2* + I*": 3}, "adsorption_energy_eV": {"reaction": "AlH2I(g) → AlH2I*", "rev-vdW-DF2": -1.93, "r²SCAN+rVV10": -2.13, "optB88-vdW": -1.89, "RPBE": -1.32, "range": "0.81 eV, 45% of their mean size (0.24 eV without RPBE)", "signs": "agree"}, "formation_energy_eV": {"reaction": "Al(solid) + HI(g) + 0.5 H2(g) → AlH2I*", "rev-vdW-DF2": -1.98, "r²SCAN+rVV10": -2.12, "optB88-vdW": -2.14, "RPBE": -1.44, "range": "0.70 eV, 36% of their mean size (0.16 eV without RPBE)", "signs": "agree"}, "desorption": {"about": "Whole, by detailed balance with an ideal gas, assuming that every collision sticks with no barrier, on 15 sites a nm². It may react sooner. The adsorbate's atoms vibrate harmonically on a rigid slab, with imaginary modes and those under 50 cm⁻¹ raised to that, which understates the entropy of what is loosely bound.", "°C": [200, 300, 400], "rev-vdW-DF2_zero_point_change_on_adsorbing_eV": 0.05, "free_energy_of_adsorption_at_10_Pa_eV": {"rev-vdW-DF2": [-0.59, -0.32, -0.05], "r²SCAN+rVV10": [-0.79, -0.52, -0.26], "optB88-vdW": [-0.55, -0.28, -0.01], "RPBE": [0.02, 0.29, 0.55]}, "log10_rate_constant_per_s": {"rev-vdW-DF2": [-2.4, 1.0, 3.4], "r²SCAN+rVV10": [-4.6, -0.8, 1.8], "optB88-vdW": [-2.0, 1.3, 3.6], "RPBE": [4.0, 6.3, 7.9], "range": [8.6, 7.1, 6.1], "range_without_RPBE": [2.6, 2.1, 1.8]}}, "in_rev-vdW-DF2": {"bonded": "Al to 4 Al and 1 Cu; H to 1 Al (×2); I to 1 Al", "bonds_to_the_slab_Å": {"Al1–Cu(s)": [2.52], "Al1–Al(s)": [2.65, 2.75, 2.79, 2.91], "H2–Al(s)": [1.76], "H3–Al(s)": [1.79], "I4–Al(s)": [2.88]}, "own_bonds_Å": {"Al1–H2": 1.78, "Al1–H3": 1.74, "Al1–I4": 2.75}, "bader_charge_e": -0.91, "bader_charges_e": {"Al1": 1.44, "H2": -0.83, "H3": -0.82, "I4": -0.7}, "work_function_eV": {"clean": 4.06, "with_it": 4.25}, "d_band_centre_of_the_bonded_atoms_when_clean_eV": -3.8, "largest_move_of_a_slab_atom_Å": 0.35, "wavenumbers_cm-1": "27 42 83 187 224 266 554 701 974 1127 1212 1282", "poses_and_their_eV_above_it_on_the_structures_mesh": [["Al to 4 Al and 1 Cu; H to 1 Al (×2)", 0.0], ["Al to 4 Al and 1 Cu; H to 1 Al (×2); I to 1 Al", 0.0], ["Al to 3 Al; H to 1 Al (×2)", 0.07]], "structure_Å": "Al1 0.00 0.00 1.58; H2 -1.43 1.04 1.78; H3 0.94 1.46 1.75; I4 -1.46 -1.86 2.99; Cu(s) -0.18 -0.07 -0.93; Al(s) 0.87 2.13 0.09; Al(s) 1.92 -1.24 0.26; Al(s) -2.21 1.01 0.20; Al(s) -1.21 -2.22 0.14"}, "run_times": ["a search for a fragment's poses with the learned potential PET-MAD (92 atoms): 172 s on 16 vCPUs (AMD EPYC).", "relaxations with a learned potential, and not DFT (92 atoms): 14 s on one shared H100.", "rev-vdW-DF2 relaxation of a slab, 6 runs (88 to 92 atoms): 45 to 163 s each on 16 vCPUs (AMD EPYC).", "rev-vdW-DF2 single point on a slab, with a search for lower electronic states, 4 runs (88 to 92 atoms): 29 to 407 s each on 16 vCPUs (AMD EPYC).", "r²SCAN+rVV10 single point on a slab, with a search for lower electronic states, 2 runs (88 to 92 atoms): 112 to 214 s each on 16 vCPUs (AMD EPYC).", "optB88-vdW single point on a slab, with a search for lower electronic states, 2 runs (88 to 92 atoms): 32 to 58 s each on 16 vCPUs (AMD EPYC).", "RPBE single point on a slab, with a search for lower electronic states, 2 runs (88 to 92 atoms): 34 to 61 s each on 16 vCPUs (AMD EPYC).", "rev-vdW-DF2 force constants of an adsorbate by finite differences in the DFT code (92 atoms): 723 s on 16 vCPUs (AMD EPYC)."]}